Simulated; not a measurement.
{"formula": "Co7Pd", "space_group": "P-6m2", "property": "plasma frequency and Fermi velocity", "method": {"name": "r²SCAN", "program": "The DFT code and BoltzTraP2 26.3.1", "known_error": "In our tests on 28 metals, its plasma frequencies missed the measured ones by 13% in the median and were mostly too high, most of all in the magnets Fe and FeSn, at 1.7 and 2.6 times the measured."}, "notes": ["BoltzTraP2 interpolated the bands from 444 irreducible k-points. The sums over the Fermi surface are at 300 K, without spin–orbit coupling. The plasma frequency is Drude's, unscreened. All electrons are taken to have one mean free path λ, which isn't calculated. Correlations that make electrons heavier are left out.", "These are the figures of the magnetic order that is given, and can change much with that order.", "The remaining notes are on the crystal's structure and ground state.", "r²SCAN puts the magnetic metals Cr, Fe and Co too low in energy beside many of their compounds, so one that has been made can seem unstable, most of all where that element is among its competing phases.", "r²SCAN can give a metal moments that are too large, or that the real one lacks, and can choose the wrong order."], "structure": {"cell": {"a": 5.061, "c": 4.07}, "sites": [["Co", "1a", 0, 0, 0], ["Co", "3j", 0.5062, 0.4938, 0], ["Co", "3k", 0.8331, 0.1669, 0.5], ["Pd", "1d", "1/3", "2/3", 0.5]], "relaxed_in": "r²SCAN", "starting_structure": "a calculated one from the Alexandria database"}, "values": {"plasma_frequency_eV": 6.17, "rms_fermi_velocity_1e5_m_per_s": 4.47, "resistivity_times_mean_free_path_1e-16_ohm_m2": 8.44, "lowest_plasma_frequency_eV": 6.11, "highest_plasma_frequency_eV": 6.28, "resistivity_times_mean_free_path_along_best_axis_1e-16_ohm_m2": 6.08, "resistivity_times_mean_free_path_along_worst_axis_1e-16_ohm_m2": 10.5, "spin_polarisation_of_current_percent": 69}, "ground_state": {"method": "r²SCAN", "program": "dft", "energy_above_hull_meV_per_atom": 60, "magnetic_order": "ferromagnetic"}, "notes_on_the_results": {"notes": ["The plasma frequency is 6.11 eV in the ab plane and 6.28 along c, with a root mean square of 6.17.", "The resistivity times λ is 10.5 × 10⁻¹⁶ Ω m² in the ab plane and 6.08 along c, with a harmonic mean of 8.44.", "The mean plasma frequency is 5.67 eV for the majority spin and 2.43 eV for the minority spin, which add in squares. In these sums the two spins have 0.12 and 0.70 states per eV and atom, with root-mean-square velocities of 10.8 and 1.90 × 10⁵ m/s. With one relaxation time, the current's spin polarisation is 69%, in favour of the majority spin."]}, "run_times": {"this_property": ["r²SCAN single point with band energies, 5 runs (8 atoms, 1,200 k-points, spin-polarised): from 14 s (bands at 84 k-points) to 41 s (bands at 320 k-points) on 16 vCPUs (AMD EPYC), summing to 2.1 min.", "BoltzTraP2, band interpolation and Boltzmann transport, 3 runs (8 atoms): from 27 s (18 bands, 189 irreducible k-points) to 45 s (17 bands, 444 irreducible k-points) on 4 vCPUs (AMD EPYC), summing to 1.7 min.", "Together these used 41 vCPU-minutes."]}}